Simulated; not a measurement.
{"formula": "La2Ru", "space_group": "P4_2/mnm", "property": "plasma frequency and Fermi velocity", "method": {"name": "r²SCAN", "program": "The DFT code and BoltzTraP2 26.3.1", "known_error": "In our tests on 28 metals, its plasma frequencies missed the measured ones by 13% in the median and were mostly too high, most of all in the magnets Fe and FeSn, at 1.7 and 2.6 times the measured."}, "notes": ["BoltzTraP2 interpolated the bands from 1211 irreducible k-points. The sums over the Fermi surface are at 300 K, without spin–orbit coupling. The plasma frequency is Drude's, unscreened. All electrons are taken to have one mean free path λ, which isn't calculated. Correlations that make electrons heavier are left out."], "caution": "The crystal's structure or ground state is in some doubt; see the notes after the results.", "structure": {"cell": {"a": 6.719, "c": 4.264}, "sites": [["La", "4f", 0.3017, 0.3017, 0], ["Ru", "2a", 0, 0, 0]], "relaxed_in": "r²SCAN", "starting_structure": "a calculated one from the Alexandria database"}, "values": {"plasma_frequency_eV": 2.07, "rms_fermi_velocity_1e5_m_per_s": 3.74, "resistivity_times_mean_free_path_1e-16_ohm_m2": 45.4, "lowest_plasma_frequency_eV": 1.99, "highest_plasma_frequency_eV": 2.1, "resistivity_times_mean_free_path_along_best_axis_1e-16_ohm_m2": 42.2, "resistivity_times_mean_free_path_along_worst_axis_1e-16_ohm_m2": 53.7}, "ground_state": {"method": "r²SCAN", "program": "dft", "energy_above_hull_meV_per_atom": 36, "magnetic_order": "none"}, "notes_on_the_results": {"notes": ["The plasma frequency is 2.10 eV in the ab plane and 1.99 along c, with a root mean square of 2.07. On their own k-mesh, these sums have 0.37 states per eV and atom at the Fermi level.", "The resistivity times λ is 42.2 × 10⁻¹⁶ Ω m² in the ab plane and 53.7 along c, with a harmonic mean of 45.4.", "The remaining notes are on the crystal's structure and ground state.", "The crystal's relaxation began in space group Pnnm with 6 atoms in the primitive cell, and ended within 0.03 Å of the higher symmetry of space group P4_2/mnm.", "The crystal lies 36 meV per atom above another structure of this formula, one from OQMD in space group Pnma."]}, "run_times": {"this_property": ["r²SCAN single point with band energies (6 atoms, 224 k-points, bands at 81 k-points): 17 s on 4 vCPUs (Intel Xeon).", "r²SCAN single point with band energies, 6 runs (6 atoms, 224 k-points): from 9 s (bands at 320 k-points) to 23 s (bands at 1,211 k-points) on 16 vCPUs, summing to 92 s.", "BoltzTraP2, band interpolation and Boltzmann transport, 4 runs (6 atoms, 5 bands): from 3 s (81 irreducible k-points) to 9 s (1,211 irreducible k-points) on 4 vCPUs (AMD EPYC), summing to 19 s.", "Together these used 27 vCPU-minutes."]}}